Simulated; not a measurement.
{"formula": "Pd3Bi2Se", "space_group": "C2/c", "property": "band gap", "method": {"name": "HSE06, without phonons or spin–orbit coupling, but for the values that name the coupling", "program": "dft", "known_error": "In our tests HSE06 closed several narrow gaps, of up to 0.3 eV, and an optical one of 0.75 eV. A zero can also be false where the real crystal has a lower symmetry."}, "notes": ["The calculation keeps the crystal's symmetry, so it could miss a gap that needs orbitals or charges to order, or atoms to pair."], "values": {"band_gap_eV": 0.0, "band_gap_with_spin_orbit_eV": 0.0}, "structure": {"cell": {"a": 12.06, "b": 5.479, "c": 7.822, "beta": 108.8}, "sites": [["Pd", "4e", 0, 0.1763, 0.25], ["Pd", "8f", 0.1278, 0.4998, 0.0646], ["Bi", "8f", 0.1897, 0.0052, 0.0952], ["Se", "4e", 0, 0.6748, 0.25]], "relaxed_in": "r²SCAN", "starting_structure": "a calculated one from the Alexandria database"}, "ground_state": {"method": "r²SCAN", "program": "dft", "energy_above_hull_meV_per_atom": 95, "band_gap_eV": 0.0, "band_gap_with_spin_orbit_eV": 0.0, "magnetic_order": "none"}, "notes_on_the_results": {"notes": ["When HSE06 is made self-consistent with spin–orbit coupling, there is still no gap."]}, "run_times": {"this_property": ["HSE06 single point with band energies (12 atoms, 75 k-points, bands at 11 k-points): 47 s on 16 vCPUs (AMD EPYC).", "HSE06 single point (12 atoms, 75 k-points): 31 s on 16 vCPUs (Intel Xeon).", "r²SCAN+SOC single point with band energies (12 atoms, 120 k-points, with a search for the band edges over many further k-points): 98 s on 16 vCPUs (Intel Xeon).", "HSE06+SOC single point with band energies (12 atoms, 75 k-points, bands at 4 k-points): 8.0 min on 32 vCPUs (Intel Xeon).", "Together these used 5.0 vCPU-hours."]}}